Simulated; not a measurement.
{"formula": "Np3O7F", "space_group": "Cmmm", "property": "electric field gradients and quadrupole couplings", "method": {"name": "r²SCAN+U (U = 1 eV on Np)", "program": "dft", "known_error": "In our tests on 74 crystals, none a known magnet or with a U, 83 quadrupole couplings lay typically 10% from the measured ones, but small ones can be far off, and in four salts with nearly degenerate d orbitals Fe's Mössbauer splittings were mostly 1.6 to 3 times too large."}, "notes": ["The gradients are for atoms at rest. Vzz is the tensor's principal value of largest size. A coupling is the size of eQVzz/h, for the isotope's tabulated quadrupole moment Q (Stone, IAEA, INDC(NDS)-0833, 2021). A site's number counts its element's sites in the structure's order.", "Spin–orbit coupling is left out, which can move the gradients at and beside Np. In our tests it moved some heavy elements' by next to nothing, and Bi's in Bi₂Se₃ by over half.", "The gradients are those of the magnetic state, whose order, uneven filling of the orbitals or slight distortion can give a site a gradient or an asymmetry that the structure's symmetry forbids. Where it makes a site's atoms differ, the largest is given. An NQR line leaves out the hyperfine field of that order, which would split it.", "The remaining notes are on the crystal's structure and ground state.", "The ground state's moments on neptunium are the spins alone, without the orbital moments that spin–orbit coupling brings. The real moments on neptunium, and their order, may be quite different, or they may vanish.", "With spin–orbit coupling a gap in r²SCAN+U is usually too narrow, so it needn't be nearer the real one than the gap without.", "r²SCAN+U can choose the wrong magnetic order, or give one to a crystal that really has none."], "caution": "The crystal's structure or ground state is in some doubt; see the notes after the results.", "structure": {"cell": {"a": 6.906, "b": 11.877, "c": 4.107}, "sites": [["Np", "2a", 0, 0, 0], ["Np", "4i", 0, 0.3048, 0], ["O", "2d", 0, 0, 0.5], ["O", "4j", 0, 0.3058, 0.5], ["O", "8p", 0.1902, 0.1465, 0], ["F", "2b", 0.5, 0, 0]], "relaxed_in": "r²SCAN+U (U = 1 eV on Np)", "starting_structure": "a calculated one from the Alexandria database"}, "values": {"sites": {"Np1": {"Vzz_1e21_V_per_m2": null}, "Np2": {"Vzz_1e21_V_per_m2": null}, "O1": {"Vzz_1e21_V_per_m2": 4.89, "asymmetry": 0.23, "Vzz_axis": "along c (towards a neighbouring Np)", "isotope": "17O", "quadrupole_coupling_size_MHz": 3.03, "highest_NQR_line_MHz": 0.899}, "O2": {"Vzz_1e21_V_per_m2": 5.24, "asymmetry": 0.15, "Vzz_axis": "along c (towards a neighbouring Np)", "isotope": "17O", "quadrupole_coupling_size_MHz": 3.24, "highest_NQR_line_MHz": 0.969}, "O3": {"Vzz_1e21_V_per_m2": -2.51, "asymmetry": 0.66, "Vzz_axis": "at 85° to its shortest bond (to Np)", "isotope": "17O", "quadrupole_coupling_size_MHz": 1.55, "highest_NQR_line_MHz": 0.435}, "F": {"Vzz_1e21_V_per_m2": 6.5, "asymmetry": 0.26}}}, "ground_state": {"method": "r²SCAN+U", "program": "dft", "energy_above_hull_meV_per_atom": 58, "magnetic_order": "antiferromagnetic"}, "notes_on_the_results": {"notes": ["In 10²¹ V/m², Vzz comes out as −53.3 (asymmetry 0.79) at Np1 and −25.2 (asymmetry 0.43) at Np2. That isn't given as a value, since the f shell may be partly filled, and this calculation can't be relied on for which of its orbitals are filled.", "By Löwdin's projections, O1's p orbital along the axis of Vzz holds 1.43 electrons, and the two across it 1.62 each on average; O2's p orbital along the axis of Vzz holds 1.43 electrons, and the two across it 1.62 each on average; O3's p orbital along the axis of Vzz holds 1.66 electrons, and the two across it 1.55 each on average. These counts move charge from anions to cations, so they compare only between sites with like neighbours, and to about 0.03 electron. In our tests an imbalance of under 0.2 electron followed the gradient poorly.", "The remaining notes are on the crystal's structure and ground state.", "An order of the f orbitals shifts atoms by up to 0.01 Å, which is averaged out in the structure that is given.", "The electrons with a U may settle in several states, and this is the lowest that a search found in this cell."]}, "run_times": {"this_property": ["r²SCAN+U single point with electric field gradients (22 atoms, 128 k-points, spin-polarised): 63 s on 16 vCPUs (Intel Xeon).", "r²SCAN+U single point (22 atoms, 128 k-points, spin-polarised): 48 s on 16 vCPUs (AMD EPYC).", "Together these used 30 vCPU-minutes."]}}